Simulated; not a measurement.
{"formula": "Na3Tl3ZnBr8", "space_group": "R-3m", "property": "relaxed structure and formation energy", "method": {"name": "r²SCAN+rVV10", "program": "our DFT code"}, "notes": ["A learned potential took the relaxation's first steps, and DFT finished it. No distortion of lower symmetry was looked for, except any that an order of spins or orbitals brings, so the crystal may be unstable against one.", "The values with spin–orbit coupling rest on a further run, with no atom moved. All the others leave it out. In our tests on six compounds, our DFT code and VASP differed by 0.01 eV per atom on average in the coupling's effect on the formation energy.", "The hull is built from a list of measured and predicted phases of these elements, in the same method. Most of those were relaxed by a learned potential and then loosely by DFT, which in a few left the potential's cell as it was.", "Without spin–orbit coupling, which lowers free atoms of Tl, Pb, Bi and Po, the cohesive energy is too high.", "A label such as Br1 counts that element's sites, in the structure's order.", "The formation energy is relative to bcc Na, hcp Tl, hcp Zn and solid Br₂.", "Our list of phases has no other structure of this formula, so none was compared.", "Without spin–orbit coupling, the gap in r²SCAN+rVV10 of a halide of Tl or Pb is typically about 10% too narrow.", "With spin–orbit coupling a gap in r²SCAN+rVV10 is usually too narrow, so it needn't be nearer the real one than the gap without."], "values": {"formation_energy_eV_per_atom": -1.253, "energy_above_hull_meV_per_atom": 63, "cohesive_energy_eV_per_atom": 2.85, "band_gap_eV": 3.02, "gap_is_direct": false, "least_direct_gap_eV": 3.42, "density_g_per_cm3": 4.91, "volume_Å3_per_atom": 31.23, "magnetic_order": "none", "formation_energy_with_spin_orbit_eV_per_atom": -1.217, "band_gap_with_spin_orbit_eV": 2.82, "least_direct_gap_with_spin_orbit_eV": 3.25, "dimensions_of_bonding": 3, "is_polar": false, "nearest_neighbours_Å": {"Zn–Br": 2.66, "Na–Br": 2.92, "Tl–Br": 3.27}, "neighbours": {"Na": "6 Br (2 at 2.92 and 4 at 2.96 Å) [NaBr₆ octahedron, angles 78 to 102°]", "Tl": "6 Br (2 at 3.27 and 4 at 3.29 Å) [TlBr₆ octahedron, angles 71 to 109°]", "Zn": "6 Br at 2.66 Å [ZnBr₆ octahedron]", "Br1": "3 Na at 2.92 Å and 3 Tl at 3.27 Å", "Br2": "1 Zn at 2.66 Å, 2 Na at 2.96 Å and 2 Tl at 3.29 Å"}, "lowest_mixture_of_other_formulas": [{"formula": "Tl3ZnBr5", "space_group": "I4/mcm", "share_of_atoms": 0.6, "formation_energy_eV_per_atom": -0.993, "structure_is_from": "Alexandria"}, {"formula": "NaBr", "space_group": "Fm-3m", "share_of_atoms": 0.4, "formation_energy_eV_per_atom": -1.8, "structure_is_from": "the Materials Project"}], "energy_above_that_mixture_meV_per_atom": 63}, "structure": {"cell": {"a": 8.392, "c": 23.042}, "sites": [["Na", "9d", 0.5, 0, 0.5], ["Tl", "9e", 0.5, 0, 0], ["Zn", "3b", 0, 0, 0.5], ["Br", "6c", 0, 0, 0.2377], ["Br", "18h", 0.1508, 0.8492, 0.5653]], "relaxed_in": "r²SCAN+rVV10", "before_relaxation": {"source": "a calculated one from the Alexandria database", "space_group": "R-3m", "cell": {"a": 8.664, "c": 23.179}, "sites": [["Na", "9d", 0.5, 0, 0.5], ["Tl", "9e", 0.5, 0, 0], ["Zn", "3b", 0, 0, 0.5], ["Br", "6c", 0, 0, 0.2381], ["Br", "18h", 0.1487, 0.8513, 0.5653]]}}, "notes_on_the_results": {"notes": ["Through its 6 Br, Na shares edges with 4 Na, 4 Tl and 2 Zn, and corners with 6 Tl. Through its 6 Br, Tl shares edges with 4 Na, 4 Tl and 2 Zn, and corners with 6 Na. Through its 6 Br, Zn shares edges with 6 Na and 6 Tl.", "No moments survive from a start with parallel spins.", "The band gap is indirect, from the zone-boundary point k = (0, 0, 1.5) to Γ. The least direct gap lies at the zone-boundary point k = (0, 0, 1.5). Here k is in the reciprocal axes of the conventional cell."], "on_the_method": {"known_error": "On compounds with a large volume per atom in our tests, it missed measured formation enthalpies by 0.06 eV per atom and volumes by 1.7% on average. Its competing phases and elements may have used any of our builds. Put on one zero, their energies agreed within 0.13 meV per atom in nine of ten, but about one magnetic run in fifty ended in another state."}}, "run_times": {"relaxation_and_ground_state": ["The learned potential PET-MAD, first guess at the structure, which DFT may not use (15 atoms): 10 s on 4 vCPUs (AMD EPYC).", "Our DFT code, r²SCAN+rVV10 single point, 2 runs (15 atoms): 7 s (16 k-points) and 11 s (25 k-points, spin-polarised) on 4 vCPUs (AMD EPYC).", "Our DFT code, r²SCAN+rVV10 relaxation, 2 runs (15 atoms): 6 s (25 k-points, 6 steps) and 9 s (108 k-points, 2 steps) on 16 vCPUs.", "Our DFT code, r²SCAN+rVV10 single point with band energies (15 atoms, 25 k-points, bands at 36 k-points): 5 s on 16 vCPUs (Intel Xeon).", "Our DFT code, r²SCAN+rVV10 single point with band energies (15 atoms, 25 k-points, bands at 13 k-points): 11 s on 4 vCPUs (AMD EPYC).", "Our DFT code, r²SCAN+rVV10+SOC single point with band energies, 2 runs (15 atoms, 16 k-points): 6 s (bands at 10 k-points) and 7 s (with a search for the band edges over many further k-points) on 16 vCPUs.", "Together these used 11 vCPU-minutes."]}}